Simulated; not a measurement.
{"formula": "Y2WO6", "space_group": "P2/c", "property": "Seebeck coefficient against doping and temperature", "of": {"carriers": "holes"}, "method": {"name": "Boltzmann equation at a constant relaxation time, on HSE06's bands with spin–orbit coupling, as our own script fitted them to its levels and r²SCAN's", "program": "The DFT code and BoltzTraP2 26.3.1", "known_error": "In our only tests with gaps over 1 eV in r²SCAN, on three oxides and TiCoSb, whose gaps reach 2.2 eV, it fell short of all 14 measured coefficients, typically by a third. Our checks add no k-points between the lines that a note describes, so a value can occasionally be off by several times what they show, above all where many bands cross near an edge, as in a supercell."}, "notes": ["Each mass is that of one parabolic band with as many holes and the same conductivity or Seebeck coefficient.", "The values without an axis are for grains of all orientations side by side. In so low a symmetry the axes are the conductivity's principal ones, which are found anew at each doping and temperature.", "While one sign of carrier conducts, the coefficient depends on how the relaxation time changes with energy, and not on its length. The second set of values has scattering in proportion to the density of states, which in doped crystals missed measurements by more, nearly always falling short, and sometimes had the wrong sign.", "Doping only moves the Fermi level in the static crystal's bands, which is crude at 10²¹ per cm³. Phonon drag and polarons are left out, and whether the crystal can be so doped or so heated isn't calculated.", "The remaining notes are on the crystal's structure and ground state.", "In a wide-gap oxide of Ti, V, Nb, Ta, Mo or W, the gap in r²SCAN is typically 0 to 15% below the measured edge of absorption, by our tests."], "caution": "Some of these results are doubtful; see the notes after them.", "structure": {"cell": {"a": 7.621, "b": 5.339, "c": 11.363, "beta": 104.45}, "sites": [["Y", "2e", 0, 0.182, 0.25], ["Y", "2f", 0.5, 0.2374, 0.25], ["Y", "4g", 0.2985, 0.3113, 0.9222], ["W", "4g", 0.221, 0.2469, 0.613], ["O", "4g", 0.0094, 0.1418, 0.8883], ["O", "4g", 0.1346, 0.3482, 0.4525], ["O", "4g", 0.2103, 0.4872, 0.2281], ["O", "4g", 0.2849, 0.037, 0.7712], ["O", "4g", 0.3516, 0.0208, 0.0702], ["O", "4g", 0.437, 0.4627, 0.6036]], "relaxed_in": "r²SCAN", "starting_structure": "a calculated one from the Materials Project"}, "values": {"net_doping_per_cm3": [1e+18, 1e+19, 1e+20, 1e+21], "seebeck_coefficient_microvolt_per_K": {"300 K": [742, 543, 346, 155], "600 K": [811, 612, 414, 218], "900 K": [849, 651, 453, 255]}, "seebeck_coefficient_with_scattering_by_density_of_states_microvolt_per_K": {"300 K": [693, 494, 297, 106], "600 K": [769, 571, 373, 177], "900 K": [816, 618, 419, 223]}, "seebeck_coefficient_by_axis_microvolt_per_K": {"best conducting": {"300 K": [753, 554, 355, 156], "600 K": [806, 608, 409, 210], "900 K": [839, 641, 442, 244]}, "second": {"300 K": [706, 508, 310, 179], "600 K": [833, 634, 436, 240], "900 K": [869, 670, 472, 274]}, "third": {"300 K": [760, 562, 365, 125], "600 K": [790, 591, 393, 200], "900 K": [839, 641, 443, 247]}}, "conductivity_over_relaxation_time_1e18_per_ohm_m_s": {"300 K": [0.0053, 0.053, 0.53, 4.7], "600 K": [0.0034, 0.034, 0.34, 3.1], "900 K": [0.0024, 0.024, 0.24, 2.3]}, "conductivity_over_relaxation_time_by_axis_1e18_per_ohm_m_s": {"best conducting": {"300 K": [0.0073, 0.073, 0.73, 7.0], "600 K": [0.0048, 0.048, 0.48, 4.4], "900 K": [0.0033, 0.033, 0.33, 3.1]}, "second": {"300 K": [0.0044, 0.044, 0.43, 4.0], "600 K": [0.0032, 0.032, 0.32, 3.0], "900 K": [0.0025, 0.025, 0.25, 2.4]}, "third": {"300 K": [0.0042, 0.042, 0.42, 3.3], "600 K": [0.0023, 0.023, 0.22, 2.0], "900 K": [0.0015, 0.015, 0.15, 1.4]}}, "fermi_level_below_the_valence_band_top_eV": {"300 K": [-0.16, -0.1, -0.04, 0.03], "600 K": [-0.39, -0.27, -0.15, -0.02], "900 K": [-0.64, -0.46, -0.28, -0.09]}, "conductivity_mass_in_electron_masses": {"300 K": [5.3, 5.3, 5.3, 6.0], "600 K": [8.2, 8.2, 8.3, 9.0], "900 K": [12, 12, 12, 12]}, "seebeck_mass_in_electron_masses": {"300 K": [6.8, 6.8, 6.8, 6.4], "600 K": [5.8, 5.8, 5.8, 5.6], "900 K": [5.2, 5.2, 5.2, 5.1]}, "highest_power_factor_over_relaxation_time_1e10_W_per_m_K2_s": {"300 K": 12, "600 K": 15, "900 K": 15}, "doping_at_that_power_factor_per_cm3": {"300 K": 8e+20, "600 K": 1e+21, "900 K": 1e+21}, "seebeck_coefficient_at_that_power_factor_microvolt_per_K": {"300 K": 173, "600 K": 218, "900 K": 255}, "gap_of_these_bands_eV": 4.81}, "ground_state": {"method": "r²SCAN", "program": "dft", "energy_above_hull_meV_per_atom": 0, "magnetic_order": "none"}, "notes_on_the_results": {"notes": ["The holes are so heavy that they may hop rather than move in bands, which the calculation assumes.", "The bands are r²SCAN's, corrected by a fit to HSE06's own levels at 36 k-points. Near the edges the fit misses a point that is left out of it by about 4 meV, on average.", "The bands have a gap of 4.81 eV, against a gap of 3.71 eV in r²SCAN with spin–orbit coupling.", "Within 0.3 eV of their top, the valence bands have maxima at the zone-boundary point k = (0.5, 0, 0) (one valley), at a point near k = (0.15, 0, 0.08) (2 valleys, 0.05 eV lower), at Γ (one valley, 0.15 eV lower), at Γ (one valley, 0.20 eV lower) and further off at other points. Here k is in the reciprocal axes of the conventional cell. Valleys with a barrier of under 15 meV between them count as one. Where two bands cross, the interpolation can make the crossing look like a valley.", "The sums count the calculated bands' states within 1.2 eV of the band edges, with BoltzTraP2's limit on the Fermi function's argument (fd._FD_XMAX) set to 60. For the second set, our script finds the mean squared velocity at each energy in bins of 0.005 meV, on up to eight randomly shifted k-meshes.", "BoltzTraP2 interpolated the bands from 325 k-points that symmetry leaves distinct, and misses further points near the edges by about 1 meV. The crystal's lattice planes lie up to 11.0 Å apart, so each k-point near a band edge was put on a line of 12 across the zone, at right angles to those planes. As a check, the sums were repeated with lines of half as many, and with a Fourier series that is smoother from one line to the next, each time with other random shifts. That changes the given tables of Seebeck coefficients and conductivities by 4% or less, with a coefficient's size taken as at least 86 μV/K and at most 500.", "The highest power factor is sought among the dopings of 10¹⁷ to 10²¹ per cm³ that give the coefficient the carriers' own sign, and leave the Fermi level within 0.5 eV of the gap. At 600 and 900 K it is still rising at one of those limits."]}, "run_times": {"this_property": ["r²SCAN+SOC single point with band energies, 10 runs (36 atoms, 18 k-points): from 24 s (bands at 6 k-points) to 3.6 min (bands at 47 k-points) on 16 vCPUs, summing to 18 min.", "Gaussian-process model of a hybrid's correction to the bands, 3 runs: 1 to 2 s each on 4 vCPUs (Intel Xeon), summing to 4 s.", "HSE06+SOC single point with band energies, 5 runs (36 atoms, 12 k-points, bands at 6 k-points, light settings): 2.9 to 3.4 min each on 32 vCPUs (AMD EPYC), summing to 16 min.", "BoltzTraP2, band interpolation and Boltzmann transport, 3 runs (36 atoms, 37 bands): from 40 s (166 irreducible k-points) to 49 s (325 irreducible k-points) on 4 vCPUs (AMD EPYC), summing to 2.2 min.", "BoltzTraP2, band interpolation and search for valleys (36 atoms, 37 bands, 96 irreducible k-points): 3 s on 4 vCPUs (AMD EPYC).", "Together these used 13 vCPU-hours."]}}